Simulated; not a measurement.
{"formula": "Zr3Rh2Ag", "space_group": "P4/mmm", "property": "orbital make-up of the electronic states", "method": {"name": "r²SCAN, with Löwdin's projections of the states", "program": "our DFT code", "known_error": "In our tests on 61 crystals, our DFT code and VASP agreed within 0.05 eV on a centre and 1 point on a share nine times in ten, but another choice of orbitals often changes a share by 10 to 60% of itself, and typically moves a centre by 0.1 eV, or by 0.3 for an early metal's d and 0.7 for a metal's p."}, "notes": ["Our DFT code projects the states on free atoms' orbitals, made orthogonal by Löwdin's method, and our own script averages over energy, so counts and shares are approximate.", "A shell's centre is the mean energy of the middle 80% of its filled states, over all its element's atoms, and its marks are the means around their 10% and 90% points. Its count includes its share of the bonds, so a formally empty shell has one too.", "Energies are from the Fermi level, and states are counted down to −12 eV, or −17 for Zr 4d. A shell may have gaps between its marks, so its centre is a mean and needn't be a level. Weight in a distant band can pull a mark far out, and the centre too.", "Densities of states are of both spins, and are converged to about 5%, except beside narrow peaks and in dips. Those at the Fermi level are averaged over about 0.1 eV, so beside a steep edge they take in its tail.", "The rest of the states lies in shells that aren't named, such as most elements' outer s, or in no orbital, as between the atoms. Most metals' empty p shells aren't projected on, so their neighbours' counts and shares take in part of that weight."], "values": {"filled_shells": {"Zr 4d": {"electrons_per_atom": 3.0, "centre_eV": -2.57, "lower_mark_eV": -5.0, "upper_mark_eV": -0.3}, "Rh 4d": {"electrons_per_atom": 8.3, "centre_eV": -3.26, "lower_mark_eV": -4.5, "upper_mark_eV": -1.6}, "Ag 4d": {"electrons_per_atom": 9.7, "centre_eV": -5.45, "lower_mark_eV": -5.9, "upper_mark_eV": -4.3}}, "states_at_the_fermi_level_per_eV_per_atom": 0.86, "mean_states_per_eV_per_atom_in_ranges_from_the_fermi_level": {"−1.5 to 0 eV": 0.62, "−0.3 to 0 eV": 0.74, "0 to 0.3 eV": 1.06, "0 to 1.5 eV": 1.16}, "shares_at_the_fermi_level_percent": {"Zr 4d": 64, "Rh 4d": 20, "Ag 4d": 2, "the rest": 13}, "states_at_the_fermi_level_per_eV_per_atom_of_its_element": {"Zr 4d": 1.1, "Rh 4d": 0.52, "Ag 4d": 0.12}}, "structure": {"cell": {"a": 3.31, "c": 10.125}, "sites": [["Zr", "1a", 0, 0, 0], ["Zr", "2g", 0, 0, 0.3165], ["Rh", "2h", 0.5, 0.5, 0.1591], ["Ag", "1d", 0.5, 0.5, 0.5]], "relaxed_in": "r²SCAN", "starting_structure": "a calculated one from the Alexandria database"}, "ground_state": {"method": "r²SCAN", "program": "our DFT code", "energy_above_hull_meV_per_atom": 97, "magnetic_order": "none"}, "notes_on_the_results": {"notes": ["Within 1.5 eV of the Fermi level the density of states, per eV and atom and averaged over about 0.1 eV, is highest (1.35) at +1.00 eV. Within 1.5 eV of the Fermi level it is lowest (0.31) at −1.20 eV."]}, "run_times": {"this_property": ["Our DFT code, r²SCAN single point with density of states (6 atoms, 484 k-points, 2,800-point k-mesh for the density of states): 33 s on 4 vCPUs (AMD EPYC)."]}}